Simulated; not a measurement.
{"formula": "SrSc2Pd3", "space_group": "P4/mmm", "property": "orbital make-up of the electronic states", "method": {"name": "r²SCAN, with Löwdin's projections of the states", "program": "our DFT code", "known_error": "In our tests on 61 crystals, our DFT code and VASP agreed within 0.05 eV on a centre and 1 point on a share nine times in ten, but another choice of orbitals often changes a share by 10 to 60% of itself, and typically moves a centre by 0.1 eV, or by 0.3 for an early metal's d and 0.7 for a metal's p."}, "notes": ["Our DFT code projects the states on free atoms' orbitals, made orthogonal by Löwdin's method, and our own script averages over energy, so counts and shares are approximate.", "A shell's centre is the mean energy of the middle 80% of its filled states, over all its element's atoms, and its marks are the means around their 10% and 90% points. Its count includes its share of the bonds, so a formally empty shell has one too.", "Energies are from the Fermi level, and states are counted down to −12 eV, or −17 for Sc 3d. A shell may have gaps between its marks, so its centre is a mean and needn't be a level. Weight in a distant band can pull a mark far out, and the centre too.", "Densities of states are of both spins, and are converged to about 5%, except beside narrow peaks and in dips. Those at the Fermi level are averaged over about 0.1 eV, so beside a steep edge they take in its tail.", "The rest of the states lies in shells that aren't named, such as most elements' outer s, or in no orbital, as between the atoms. Most metals' empty p shells aren't projected on, so their neighbours' counts and shares take in part of that weight.", "The empty d shell of Sr is projected on for the shares, and not for the counts.", "The d shells of Sr and Sc are wide enough to take in part of the neighbours' states, so their weight in the filled states and at the Fermi level can be too high."], "values": {"filled_shells": {"Sc 3d": {"electrons_per_atom": 1.7, "centre_eV": -2.44, "lower_mark_eV": -4.3, "upper_mark_eV": -0.3}, "Pd 4d": {"electrons_per_atom": 9.4, "centre_eV": -3.37, "lower_mark_eV": -4.3, "upper_mark_eV": -2.4}}, "states_at_the_fermi_level_per_eV_per_atom": 0.6, "mean_states_per_eV_per_atom_in_ranges_from_the_fermi_level": {"−1.5 to 0 eV": 0.46, "−0.3 to 0 eV": 0.57, "0 to 0.3 eV": 0.69, "0 to 1.5 eV": 0.83}, "shares_at_the_fermi_level_percent": {"Sc 3d": 42, "Sr 4d": 19, "Pd 4d": 11, "the rest": 28}, "states_at_the_fermi_level_per_eV_per_atom_of_its_element": {"Sr 4d": 0.69, "Sc 3d": 0.75, "Pd 4d": 0.13}}, "structure": {"cell": {"a": 3.382, "c": 10.594}, "sites": [["Sr", "1a", 0, 0, 0], ["Sc", "2g", 0, 0, 0.346], ["Pd", "1d", 0.5, 0.5, 0.5], ["Pd", "2h", 0.5, 0.5, 0.2149]], "relaxed_in": "r²SCAN", "starting_structure": "a calculated one from the Alexandria database"}, "ground_state": {"method": "r²SCAN", "program": "our DFT code", "energy_above_hull_meV_per_atom": 22, "magnetic_order": "none"}, "notes_on_the_results": {"notes": ["Within 1.5 eV of the Fermi level the density of states, per eV and atom and averaged over about 0.1 eV, is highest (1.19) at +1.05 eV. Within 1.5 eV of the Fermi level it is lowest (0.32) at −0.70 eV."]}, "run_times": {"this_property": ["Our DFT code, r²SCAN single point with density of states, 2 runs (6 atoms, 484 k-points, 2,527-point k-mesh for the density of states): 32 to 37 s each on 4 vCPUs (AMD EPYC).", "Of these, the runs added for the analysis of the shells (methods run: r²SCAN) used 2.1 vCPU-minutes.", "Of these, the runs added for the analysis of the Fermi level (methods run: r²SCAN) used 2.5 vCPU-minutes.", "A calculation may also rest on runs that weren't added for it."]}}